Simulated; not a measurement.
{"formula": "Gd3Ga5O12", "space_group": "Ia-3d", "property": "sound speeds, the Debye temperature, and rough estimates of the thermal conductivity", "method": {"name": "Christoffel's equation for sound, starting from the crystal as relaxed in rev-vdW-DF2", "program": "VASP 6.6.1", "run_in": "rev-vdW-DF2", "by_quantity": ["Debye temperature, longitudinal speed of sound, transverse speed of sound: rev-vdW-DF2, from the elastic constants"], "in_general": "The elastic constants, from strained cells in the ground state's own method, give the speeds and the Debye temperature. Cahill's model gives the conductivity of a glass, and Slack's formula a rough one for the crystal, with no scattering calculated and the anharmonicity guessed from Poisson's ratio. In our test on 51 measured crystals, with r²SCAN's elastic constants, Slack's was typically off by a factor of 2.6, either way. The ground state's own program gives the stresses. Our own scripts fit the elastic constants to them, and apply the published formulas."}, "values": {"longitudinal_sound_speed_of_a_polycrystal_in_km/s": 6.16, "shear_sound_speed_of_a_polycrystal_in_km/s": 3.37, "Debye_mean_of_the_sound_speeds_in_km/s": 3.75, "highest_sound_speed_in_any_direction_in_km/s": 6.21, "lowest_sound_speed_in_any_direction_in_km/s": 3.28, "acoustic_impedance_of_a_polycrystal_in_MRayl": 43.1, "Debye_temperature_from_the_elastic_constants_in_K": 488, "least_lattice_thermal_conductivity_at_300_K_by_Cahill's_model_in_W/(m_K)": 1.15, "lattice_thermal_conductivity_at_300_K_by_Slack's_formula_in_W/(m_K)": 2.6}, "structure": {"cell": {"a": 12.439}, "sites": [["Gd", "24c", 0.125, 0, 0.25], ["Ga", "16a", 0, 0, 0], ["Ga", "24d", 0.375, 0, 0.25], ["O", "96h", 0.028, 0.0551, 0.6496]], "relaxed_in": "rev-vdW-DF2", "starting_structure": "a measured one from the Crystallography Open Database"}, "notes_on_the_results": {"notes": ["Sound, from the elastic constants by VASP's rev-vdW-DF2: in a polycrystal 6.16 km/s lengthwise and 3.37 in shear, from a bulk modulus of 160 GPa, a shear modulus of 79.2 GPa and a density of 6.99 g/cm³. Its acoustic impedance is 43.1 MRayl.", "The three waves' speeds in km/s are 6.10, 3.43 and 3.43 along a. Over all directions they range from 3.28 to 6.21.", "Debye temperature: 488 K, from a mean speed of 3.75 km/s, which is over the single crystal's directions and weights the slowest waves most.", "Cahill's model gives 1.15 W/(m K) at 300 K for the conductivity that its lattice would have as a glass, which is roughly the least that it could have.", "Slack's formula gives 2.6 W/(m K) at 300 K, for 80 atoms in the primitive cell and a Grüneisen parameter of 1.70, which is only guessed from Poisson's ratio, 0.29. No scattering of phonons was calculated."]}, "run_times": {"this_calculation": ["The learned potential PET-OMat, finite-difference Hessian to precondition DFT's relaxation, 5 runs (80 atoms): 21 to 36 s each on 4 vCPUs (Intel Xeon), summing to 2.6 min.", "VASP, rev-vdW-DF2 relaxation in a fixed cell for the elastic constants, 5 runs (80 atoms, 3×3×3 k-mesh, spin-polarised): from 80 min (2 steps) to 2.3 h (3 steps) on 32 vCPUs, summing to 9.5 h.", "Together these used 305 vCPU-hours."]}}